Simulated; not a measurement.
{"film": "amorphous In–Ga–Zn oxide (In:Ga:Zn = 2:1:3)", "defect": "an oxygen vacancy", "method": "Plane-wave PAW DFT in VASP 6.6.1, with the potentials In_d, Ga_d_GW, Zn, O and H, at 450 eV, in a periodic amorphous cell of about 72 metal atoms, made self-consistent at the one k-point (¼, ¼, ¼). Each run begins with a rough one in PBEsol, which in a charged cell gives a BRMIX warning, as it starts from neutral atoms. Every run is a single point at a structure that r²SCAN relaxed in our DFT code, in a cell that a learned potential had quenched. A defect's structure is a minimum from a search about one site. It needn't be the lowest there, nor its charge the stable one. The cell has one defect for about 100 O, and a uniform background cancels any charge. Its O are matched to the perfect film's by the least movement, which also names any vacant site, and a distance from the defect is from the nearest of that site and its H. r²SCAN and LAK are meta-GGAs, and HSE06 is a screened hybrid. A quadrupole coupling, as NMR sees it, is C_Q = eQV_zz/h, where V_zz is the largest principal value in size of the electric field gradient at the nucleus, with the atoms at rest and no spin. η is that tensor's asymmetry, from 0 to 1, and near 1 the sign of C_Q means little. Q is 2.85783 for ²H, −25.58 for ¹⁷O, 772 for ¹¹⁵In, 107 for ⁷¹Ga and 122 for ⁶⁷Zn, in mb (Pyykkö, Mol. Phys. 116, 1328, 2018), the last good to 8%. The cores are frozen, so their polarisation is left out. The atoms described are any H, any hydroxyl's O, the nearest metal to any H on metal and, where electrons are trapped, the nearby metal or pair of metals whose spheres gain most s electrons in r²SCAN. Beside an H, those must also match the metals that hold the electrons in our DFT code. If that leaves no O or no metal, the most changed one is added, which is that within 4 Å whose 1s level the defect moves most, up or down. In, Ga and Zn count as bonded to O within 2.65, 2.35 and 2.5 Å, and to H within 2.45, 2.2 and 2.25, and H to O within 1.3.", "film's_making": "The film is modelled by 7 cubic, periodic and stoichiometric cells of 162 atoms, with no surface and no hydrogen of their own. A learned potential cooled each from a melt, at 10 K/ps from 1,900 to 700 K, at no pressure. 3 more of this film's cells were dropped for beginning to crystallise. r²SCAN relaxed the cells to zero pressure, though a cube keeps a shear stress of about 1 GPa, and aged them: it put a vacancy (neutral, and +2) or a proton at each O, or a hydride beside each metal atom, relaxed, undid that and relaxed again, and kept any form that was over 0.04 eV lower with no O–O or metal–metal bond. A wider search can still find lower ones. A sputtered or ALD film isn't made so, and its structure may differ.", "known_errors": "Against PySCF's r²SCAN with all electrons in 11 small molecules, the gradients at In, Ga and Zn were on average 10 to 12% too small with the usual potentials, and 2 to 4% with semicore ones, which free the next s and p shells. With either they were about 4% too small at O, and 3% too large at H. In four cells of amorphous InGaZnO₄, semicore potentials raised In's by 10%, Ga's by 9% and Zn's by 4%. No value here is corrected for that. In five defects' cells with the usual potentials, a cutoff of 600 eV or four k-points moved an element's in r²SCAN by under 1% on average. No larger cell was tried, and no second code has repeated a film.", "lab_check": "Against seven measured couplings of Zn, Ga and O in crystalline oxides and hydroxides, r²SCAN's median miss was 20%, which misses our bar of 15%, LAK's 20% and HSE06's 18%. r²SCAN's were 20 to 26% too small at three Ga, 43% at the one Zn, and up to 17% too large at three O. With semicore potentials, which we tried afterwards, its median miss was 18%. We found none at In or H, or in a film.", "series": "Quadrupole couplings: oxygen vacancies in amorphous In–Ga–Zn oxide (In:Ga:Zn = 2:1:3)", "cell": {"name": "cell 2, site 127", "atoms_with_no_defect": "In24 Ga12 Zn36 O90", "side_Å": 12.63, "film's_density_g/cm³": 6.06}, "charge": "+2", "metals_about_the_vacant_site_in_the_perfect_film": "InGaZn2", "atoms_within_4_Å_of_the_defect_or_described_below,_by_their_numbers_in_this_cell,_xyz_in_Å": "the vacant site: 0.00 0.00 0.00; Zn 71: -0.32 0.42 1.76; In 0: 2.09 0.06 -0.01; O 72: 1.06 -1.03 1.53; O 148: -1.45 -1.13 1.11; O 134: 1.44 1.33 -1.54; Zn 39: 0.36 -2.49 0.30; Ga 27: -0.20 0.97 -2.49; O 88: -1.32 2.04 -1.41; O 124: -0.15 2.42 1.49; O 130: 1.93 -1.94 -0.94; Zn 69: -1.73 2.52 0.36; O 149: -0.97 -2.74 -1.24; Ga 26: -3.13 -0.57 0.65; O 150: 0.41 -0.65 -3.28; O 129: 2.62 1.10 1.86; O 87: -3.30 1.17 0.12; Zn 37: -1.43 -1.68 -2.73; O 138: -2.03 0.14 -2.91; O 135: -1.11 0.09 3.54; In 4: 2.12 -0.52 3.29", "about_this_form": ["The film doesn't go back once this defect is undone, so its changes include a lasting rearrangement."], "nuclei": [{"nucleus": "¹⁷O of atom 72", "is": "the most changed O within 4 Å", "neighbours_(and_how_many_O_each_metal_has)": "Zn at 2.01 Å (4 O), Zn at 2.04 Å (5 O), In at 2.12 Å (5 O), In at 2.15 Å (5 O)", "from_the_defect_Å": 2.12, "in_the_perfect_film": "Zn at 2.06 Å (6 O), In at 2.10 Å (5 O), Zn at 2.11 Å (5 O), In at 2.37 Å (6 O)", "moved_from_there_Å": 1.01, "in_the_perfect_film_in_r²SCAN": {"C_Q_MHz": 2.67, "η": 0.61}, "C_Q_MHz": {"r²SCAN": 3.45, "LAK": 3.36, "HSE06": 3.57}, "η": {"r²SCAN": 0.59, "LAK": 0.54, "HSE06": 0.63}}, {"nucleus": "⁶⁷Zn of atom 71", "is": "the most changed metal within 4 Å", "neighbours": "O at 1.98, 2.01, 2.03 and 2.03 Å; nearest metal Zn at 2.90 Å", "from_the_defect_Å": 1.84, "in_the_perfect_film": "O at 1.94, 1.94, 1.98 and 2.01 Å; nearest metal Zn at 2.87 Å", "moved_from_there_Å": 0.59, "in_the_perfect_film_in_r²SCAN": {"C_Q_MHz": 11.4, "η": 1.0}, "C_Q_MHz": {"r²SCAN": 17.1, "LAK": 17.5, "HSE06": 17.6}, "η": {"r²SCAN": 0.56, "LAK": 0.57, "HSE06": 0.62}}], "other_atoms_within_4_Å": {"columns": "the atom (and its neighbours), its distance from the defect in Å, C_Q in MHz in the perfect film in r²SCAN, the same here in r²SCAN, LAK and HSE06, and η here in r²SCAN", "rows": ["In 0 (5 O, was 6 O) 2.09 -308 87 86 90 0.20", "O 148 (InGaZn2, was InGaZn) 2.15 5.21 3.11 3.03 3.18 0.65", "O 134 (In2Ga) 2.49 4.96 6.17 5.83 6.41 0.32", "Zn 39 (5 O, was 6 O) 2.53 19.0 -14.4 -14.8 -14.9 0.29", "Ga 27 (5 O, was 4 O) 2.68 15.5 24.1 24.2 24.7 0.62", "O 88 (GaZn3) 2.81 -2.60 2.93 2.85 2.97 0.89", "O 124 (InZn3) 2.84 3.22 -4.10 -3.93 -4.21 0.58", "O 130 (In3Zn) 2.89 2.79 -2.24 -2.13 -2.35 0.26", "Zn 69 (4 O) 3.08 -11.4 20.6 20.9 21.0 0.62", "O 149 (InZn3) 3.16 -2.95 2.94 2.77 3.07 0.89", "Ga 26 (4 O, was 5 O) 3.24 -16.7 19.8 19.8 20.4 0.36", "O 150 (In2GaZn, was InGaZn2) 3.37 -4.12 -3.53 -3.36 -3.72 0.64", "O 129 (In3Zn, was In2Zn2) 3.39 2.69 -2.45 -2.34 -2.51 0.41", "O 87 (Ga2Zn2) 3.50 3.50 3.03 2.90 3.10 0.82", "Zn 37 (4 O) 3.51 23.8 31.0 31.6 31.6 0.81", "O 138 (GaZn3, was GaZn2) 3.55 4.65 2.47 2.39 2.58 0.41", "O 135 (InGaZn2, was GaZn2) 3.71 -3.46 -2.02 -1.88 -2.15 0.63", "In 4 (5 O) 3.95 152 -107 -107 -112 0.72"]}, "run_times": ["r²SCAN ground state, with core levels and field gradients, in VASP, 2 runs (161 to 162 atoms): 572 to 1,687 s each on 16 vCPUs (AMD EPYC, Intel Xeon).", "LAK ground state, with core levels and field gradients, in VASP (161 atoms): 738 s on 16 vCPUs (Intel Xeon).", "HSE06 ground state, with core levels and field gradients, in VASP (161 atoms): 4,073 s on 16 vCPUs (AMD EPYC)."]}